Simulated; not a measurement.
{"formula": "Ba5Re3O15Br", "space_group": "P6_3cm", "property": "electronic permittivity and Born charges", "method": {"name": "HSE06 perturbation theory, with the ions held, on the structure from r²SCAN", "program": "dft", "known_error": "In our tests of HSE06 on 19 crystals without moments, the electronic permittivity was typically 2% from the measured one, and at worst 35% too low."}, "notes": ["The indices and the reflectance, at normal incidence, hold well below the gap and above the vibrations, and the polarisability is by Clausius and Mossotti's relation. A single permittivity is a mean over directions, and the single index and the reflectance follow from the mean electronic permittivity. The principal indices are listed lowest first, and the birefringence is their spread.", "Tensors have x along a and y in the plane of a and b, and a Born tensor is that of the atom at its site's listed position, with a row for each direction of the field. An element's sites are numbered in the structure's order.", "The structure's stability wasn't tested in HSE06.", "The values leave out spin–orbit coupling.", "The remaining notes are on the crystal's structure and ground state.", "The gap in r²SCAN is typically 20 to 30% too narrow, by our tests."], "caution": "Some of these results are doubtful; see the notes after them.", "values": {"electronic_permittivity": 3.51, "refractive_index": 1.87, "principal_refractive_indices": [1.836, 1.893, 1.893], "birefringence": 0.057, "reflectance_below_the_gap": 0.092, "electronic_polarisability_Å3_per_formula_unit": 44.7, "electronic_permittivity_tensor": [[3.58, 0, 0], [0, 3.58, 0], [0, 0, 3.37]], "born_charges_e": [{"site": "Ba1", "mean": 2.86, "tensor": [[2.89, 0.25, 0], [-0.25, 2.89, 0], [0, 0, 2.79]]}, {"site": "Ba2", "mean": 2.86, "tensor": [[3.03, 0, -0.29], [0, 2.65, 0], [-0.13, 0, 2.91]]}, {"site": "Re", "mean": 5.08, "tensor": [[4.88, 0, -1.08], [0, 6.26, 0], [-1.46, 0, 4.09]]}, {"site": "O1", "mean": -1.41, "tensor": [[-1.37, 0, -1.02], [0, -0.74, 0], [-1.0, 0, -2.11]]}, {"site": "O2", "mean": -2.02, "tensor": [[-3.34, 0.4, 0.19], [0.24, -1.55, -0.27], [0.56, -0.41, -1.18]]}, {"site": "O3", "mean": -1.97, "tensor": [[-2.62, -0.17, -1.02], [-0.2, -1.31, 0.14], [-0.96, 0.17, -1.97]]}, {"site": "Br", "mean": -1.36, "tensor": [[-1.35, 0, 0], [0, -1.35, 0], [0, 0, -1.36]]}]}, "structure": {"cell": {"a": 11.018, "c": 7.823}, "sites": [["Ba", "4b", "1/3", "2/3", 0], ["Ba", "6c", 0.2672, 0, 0.2403], ["Re", "6c", 0.3923, 0, 0.7947], ["O", "6c", 0.2994, 0, 0.6154], ["O", "12d", 0.1301, 0.5523, 0.2558], ["O", "12d", 0.1311, 0.3903, 0.9348], ["Br", "2a", 0, 0, 0.472]], "relaxed_in": "r²SCAN", "starting_structure": "a measured one from the Crystallography Open Database"}, "ground_state": {"method": "r²SCAN", "program": "dft", "energy_above_hull_meV_per_atom": 0, "magnetic_order": "none"}, "notes_on_the_results": {"notes": ["Those differ slightly, which adds to the error of any difference between the runs, and can by itself fail a check.", "The field's k-mesh was a little too coarse. So HSE06's response is corrected by two thirds of the change that r²SCAN shows from that mesh to a converged one, since HSE06's electronic permittivity changed by about that share in our tests. Uncorrected, the mean electronic permittivity is 3.51."]}, "run_times": {"this_property": ["HSE06 single point (48 atoms, 2×2×2 k-mesh): 45 s on 16 vCPUs (Intel Xeon).", "HSE06 DFPT permittivity and Born charges with their ground state (48 atoms, 2×2×2 k-mesh): 24 min on 32 vCPUs (Intel Xeon).", "r²SCAN DFPT permittivity and Born charges with their ground state (48 atoms, 2×2×2 k-mesh): 4.2 min on 16 vCPUs (Intel Xeon).", "r²SCAN DFPT permittivity and Born charges with their ground state (48 atoms, 12 k-points, further k-points of its own for the field's response): 61 s on 16 vCPUs (Intel Xeon).", "Together these used 14 vCPU-hours."]}}